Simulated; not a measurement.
{"material": "amorphous Ta₀.₅Y₀.₅O₁.₄₅N₀.₃₆ on 4H-SiC", "family": "amorphous insulators on GaN and silicon carbide", "design": {"channel": "4H-SiC", "host": "Ta", "guest": "Y", "share": 0.5, "nitrogen": 0.2}, "what": "one cell of amorphous Ta₀.₅Y₀.₅O₁.₄₅N₀.₃₆", "formula": "Ta17Y17N12O50", "method": "Quenched from the melt with the learned potential PET-MAD, which also gave the vibrations, and relaxed with its cell in r²SCAN (our DFT code). The gap with vibrations is from one snapshot, so its difference from the gap at rest is noisy. A gap is at Γ. It passes over one filled level for every 20 anions, and up to as many empty ones that are spread over fewer than ten atoms. The optical permittivity is from r²SCAN in VASP.", "check_against_measurements": {"summary": "Barriers for holes were compared with 18 photoemission values from three groups, mostly of simple oxides on GaN. A change of insulator within one group's values was 0.63 eV off, against 1.03 eV for predicting no change, but among the metal oxides alone it was hardly better than predicting no change. Barriers for electrons failed the same check (1.6 eV off, no better than no change), and oxynitrides, the interface's own dipole and the other properties are unchecked.", "properties": {"barrier for holes": {"bar": "missed, with an error in a change of 0.63 eV, where 0.5 was allowed and predicting no change gives 1.03", "least_change_taken_as_resolved": "0.65 eV"}}, "failed": {"barrier for electrons": "an error in a change of 1.63 eV, against a bar of 0.50 and 1.60 for predicting no change"}}, "known_limit": "Against 12 measured cases on GaN and SiC, ten of this method's conduction edges were within about 0.8 eV, as often high as low. MgO's was about 3 eV too low, and that of an oxide of Al and Ti 1.5 eV too high. So a change in the barrier for electrons between insulators was no better than predicting none.", "caveats": ["By our own rule, a cell is partly crystallised if its cations' strongest Bragg peak is over half a perfect crystal's. Glassy ones have 0.15 to 0.4 of it, and some lie between.", "The hybrid's gaps of these glasses can miss those of real films by about 2 eV either way. Silica's is 9.9 eV against a measured 8.9 (Afanas'ev and Stesmans, 2000), and MgO's barriers on GaN are 2.3 eV for holes and 0.1 for electrons, against a measured 1.2 and 2.8 (Supardan and colleagues, 2019)."], "quench_ps": 13.8, "partly_crystallised": true, "density_g_cm3": 7.048, "optical_permittivity_zz": 4.721, "gap_ev": {"r2scan": 3.496, "hse06": 4.368, "dielectric_dependent_pbe0": 4.813, "dielectric_dependent_pbe0_with_vibrations": 4.664}, "cations": {"Ta": {"anions_around": 5.706, "median_bond_angstrom": 1.989}, "Y": {"anions_around": 6.765, "median_bond_angstrom": 2.328}}, "largest_force_left_ev_angstrom": 0.037, "structure_from_learned_potential": {"lattice_angstrom": [[11.04, 0.0, 0.0], [0.0, 11.04, 0.0], [0.0, 0.0, 11.04]], "sites_fractional": [["O", 0.5246, 0.9185, 0.4167], ["Ta", 0.2025, 0.3212, 0.285], ["O", 0.0381, 0.0204, 0.3356], ["O", 0.3254, 0.9387, 0.2904], ["Ta", 0.4176, 0.0707, 0.3745], ["O", 0.9628, 0.4801, 0.8412], ["O", 0.8187, 0.645, 0.6987], ["Y", 0.7039, 0.7791, 0.7817], ["O", 0.0597, 0.4087, 0.2418], ["O", 0.2705, 0.7838, 0.4897], ["O", 0.3815, 0.0903, 0.5413], ["O", 0.6101, 0.8919, 0.1741], ["O", 0.9476, 0.5952, 0.0794], ["O", 0.0343, 0.3092, 0.0041], ["Ta", 0.6719, 0.5353, 0.4382], ["Ta", 0.9142, 0.7471, 0.4092], ["O", 0.2801, 0.1727, 0.3352], ["O", 0.4768, 0.4364, 0.8176], ["Y", 0.5026, 0.7796, 0.0293], ["O", 0.17, 0.1174, 0.0944], ["N", 0.8416, 0.5873, 0.4122], ["O", 0.5058, 0.7046, 0.7757], ["Y", 0.409, 0.5159, 0.1894], ["Y", 0.4531, 0.7838, 0.5885], ["Ta", 0.1677, 0.6839, 0.5848], ["N", 0.2848, 0.442, 0.3742], ["O", 0.454, 0.7161, 0.2352], ["O", 0.1285, 0.5077, 0.5965], ["N", 0.3851, 0.9705, 0.9789], ["N", 0.5786, 0.6769, 0.4626], ["O", 0.436, 0.1952, 0.7717], ["O", 0.62, 0.8958, 0.9224], ["Y", 0.0162, 0.9459, 0.1451], ["Ta", 0.0664, 0.1524, 0.94], ["O", 0.6996, 0.1265, 0.8848], ["Y", 0.3568, 0.3098, 0.9311], ["O", 0.6853, 0.1546, 0.646], ["O", 0.93, 0.3877, 0.6189], ["Y", 0.8276, 0.2879, 0.9919], ["Y", 0.2139, 0.7544, 0.2812], ["O", 0.9241, 0.0838, 0.0347], ["O", 0.092, 0.6435, 0.4194], ["O", 0.8519, 0.839, 0.0758], ["O", 0.9957, 0.7933, 0.5546], ["Y", 0.7309, 0.0021, 0.0494], ["Y", 0.6997, 0.0302, 0.4858], ["N", 0.4626, 0.581, 0.9974], ["N", 0.2006, 0.8738, 0.0944], ["Y", 0.58, 0.3205, 0.6855], ["Ta", 0.5914, 0.787, 0.3125], ["Y", 0.0036, 0.4621, 0.4376], ["N", 0.6943, 0.6526, 0.9579], ["O", 0.1491, 0.7719, 0.7325], ["Y", 0.1105, 0.4946, 0.0576], ["O", 0.8905, 0.0387, 0.5887], ["Ta", 0.3047, 0.015, 0.1301], ["Y", 0.5165, 0.0175, 0.8066], ["O", 0.5119, 0.3579, 0.0578], ["Ta", 0.6184, 0.4834, 0.9635], ["O", 0.0754, 0.2695, 0.4242], ["Ta", 0.3195, 0.4463, 0.5477], ["Ta", 0.8115, 0.0984, 0.7547], ["O", 0.774, 0.8515, 0.3986], ["N", 0.3129, 0.9636, 0.7493], ["Y", 0.0292, 0.9279, 0.6973], ["Ta", 0.8348, 0.4814, 0.729], ["O", 0.7325, 0.4422, 0.0834], ["Ta", 0.2444, 0.8839, 0.9024], ["Ta", 0.9897, 0.123, 0.4546], ["Ta", 0.2756, 0.1216, 0.683], ["O", 0.5892, 0.4487, 0.3137], ["O", 0.2415, 0.47, 0.8768], ["N", 0.3296, 0.6036, 0.6415], ["O", 0.731, 0.1823, 0.1279], ["Ta", 0.3837, 0.5888, 0.8338], ["O", 0.7015, 0.4519, 0.5847], ["N", 0.7149, 0.3979, 0.8345], ["Y", 0.0936, 0.3661, 0.7462], ["N", 0.9438, 0.1931, 0.8071], ["N", 0.201, 0.1976, 0.8356], ["O", 0.237, 0.6037, 0.1648], ["O", 0.3004, 0.7248, 0.9132], ["Ta", 0.8044, 0.6759, 0.0898], ["O", 0.8372, 0.1603, 0.3997], ["O", 0.2751, 0.3551, 0.13], ["O", 0.4487, 0.1137, 0.1905], ["O", 0.4781, 0.4033, 0.5413], ["O", 0.089, 0.9672, 0.8926], ["O", 0.1223, 0.084, 0.6001], ["O", 0.7041, 0.6725, 0.2321], ["Y", 0.5952, 0.2656, 0.2201], ["O", 0.0012, 0.7871, 0.2685], ["O", 0.6029, 0.9091, 0.6593], ["O", 0.2584, 0.3076, 0.6264], ["O", 0.5679, 0.1548, 0.3907], ["O", 0.846, 0.9338, 0.7941]]}, "structure_after_r2scan": {"lattice_angstrom": [[11.21, -0.453, 0.327], [-0.453, 10.82, -0.254], [0.327, -0.254, 10.824]], "sites_fractional": [["O", 0.532, 0.9225, 0.4198], ["Ta", 0.196, 0.298, 0.2771], ["O", 0.1194, 0.978, 0.3346], ["O", 0.3541, 0.9223, 0.2607], ["Ta", 0.4484, 0.0639, 0.3587], ["O", 0.9575, 0.4923, 0.8422], ["O", 0.8553, 0.6954, 0.6951], ["Y", 0.6863, 0.7833, 0.7794], ["O", 0.0643, 0.3974, 0.2535], ["O", 0.2709, 0.7749, 0.4861], ["O", 0.3766, 0.0982, 0.5191], ["O", 0.6272, 0.9071, 0.1884], ["O", 0.9421, 0.5593, 0.0776], ["O", 0.0486, 0.3235, 0.0009], ["Ta", 0.6422, 0.5294, 0.4587], ["Ta", 0.8998, 0.7298, 0.4129], ["O", 0.294, 0.1583, 0.3056], ["O", 0.4769, 0.4428, 0.8192], ["Y", 0.4563, 0.8129, 0.0766], ["O", 0.1498, 0.144, 0.1213], ["N", 0.8183, 0.5626, 0.4183], ["O", 0.5024, 0.7051, 0.7537], ["Y", 0.4103, 0.5158, 0.2034], ["Y", 0.4485, 0.798, 0.5859], ["Ta", 0.1766, 0.6587, 0.5857], ["N", 0.2923, 0.4191, 0.3714], ["O", 0.4751, 0.7096, 0.2461], ["O", 0.1317, 0.4749, 0.5781], ["N", 0.3594, 0.0158, 0.9844], ["N", 0.5747, 0.6796, 0.468], ["O", 0.4348, 0.1917, 0.7638], ["O", 0.5895, 0.8862, 0.9377], ["Y", 0.9913, 0.9482, 0.1747], ["Ta", 0.0559, 0.1543, 0.9466], ["O", 0.6786, 0.1251, 0.8748], ["Y", 0.3465, 0.3071, 0.9268], ["O", 0.7101, 0.1801, 0.6291], ["O", 0.9036, 0.4074, 0.6267], ["Y", 0.8514, 0.3507, 0.9923], ["Y", 0.1891, 0.7786, 0.3027], ["O", 0.9299, 0.0676, 0.044], ["O", 0.0616, 0.6397, 0.4446], ["O", 0.857, 0.8284, 0.0622], ["O", 0.991, 0.8561, 0.5084], ["Y", 0.7369, 0.0075, 0.034], ["Y", 0.7149, 0.031, 0.48], ["N", 0.4727, 0.6091, 0.9977], ["N", 0.1799, 0.89, 0.0956], ["Y", 0.5854, 0.3212, 0.6849], ["Ta", 0.6157, 0.7843, 0.3119], ["Y", 0.9831, 0.4428, 0.4409], ["N", 0.7315, 0.6335, 0.917], ["O", 0.1197, 0.7427, 0.7248], ["Y", 0.1281, 0.506, 0.0775], ["O", 0.8889, 0.0439, 0.5972], ["Ta", 0.2814, 0.0369, 0.1487], ["Y", 0.5096, 0.0204, 0.821], ["O", 0.5017, 0.3654, 0.0539], ["Ta", 0.6111, 0.4865, 0.9536], ["O", 0.0757, 0.2275, 0.4206], ["Ta", 0.3267, 0.4325, 0.5445], ["Ta", 0.8067, 0.114, 0.7518], ["O", 0.7678, 0.8351, 0.4096], ["N", 0.3222, 0.9501, 0.7402], ["Y", 0.986, 0.8817, 0.7106], ["Ta", 0.8284, 0.5177, 0.7421], ["O", 0.7133, 0.4664, 0.0872], ["Ta", 0.2338, 0.8995, 0.9087], ["Ta", 0.0257, 0.0577, 0.458], ["Ta", 0.2791, 0.1053, 0.6804], ["O", 0.5731, 0.4511, 0.3125], ["O", 0.2431, 0.4762, 0.8834], ["N", 0.3256, 0.5961, 0.6372], ["O", 0.7511, 0.2082, 0.1039], ["Ta", 0.389, 0.5999, 0.8473], ["O", 0.6833, 0.5027, 0.6304], ["N", 0.7153, 0.3927, 0.837], ["Y", 0.0862, 0.367, 0.7523], ["N", 0.9394, 0.2052, 0.8237], ["N", 0.1962, 0.1857, 0.8342], ["O", 0.2493, 0.6296, 0.1834], ["O", 0.3015, 0.743, 0.9136], ["Ta", 0.8142, 0.658, 0.0709], ["O", 0.8944, 0.0472, 0.3524], ["O", 0.2709, 0.3679, 0.1246], ["O", 0.4696, 0.1158, 0.1841], ["O", 0.4918, 0.4075, 0.5377], ["O", 0.0827, 0.9611, 0.8793], ["O", 0.1266, 0.0518, 0.6087], ["O", 0.7165, 0.6769, 0.2184], ["Y", 0.6038, 0.2794, 0.1986], ["O", 0.9792, 0.7575, 0.2606], ["O", 0.6101, 0.9263, 0.6598], ["O", 0.2627, 0.2992, 0.6348], ["O", 0.5976, 0.1578, 0.3781], ["O", 0.8222, 0.9495, 0.8144]]}, "run_times": ["r²SCAN and HSE06 on the channel's crystal in our DFT code (8 atoms): 8 s on 16 vCPUs (Intel Xeon).", "melt, quench and vibrations of the glass with PET-MAD, 6 runs (96 atoms): 1,763 to 1,909 s each on 4 vCPUs (AMD EPYC).", "r²SCAN relaxation of the glass in our DFT code, 6 runs (96 atoms): 224 to 986 s each on 16 vCPUs (Intel Xeon).", "levels of the glass in our DFT code, once with HSE06 and twice with dielectric-dependent PBE0, 6 runs (96 atoms): 315 to 488 s each on 16 vCPUs (Intel Xeon).", "melt and quench of the insulator on the channel with PET-MAD, 10 runs (269 atoms): 802 to 1,471 s each on 16 vCPUs (AMD EPYC, Intel Xeon).", "r²SCAN relaxation of the stack in our DFT code, 10 runs (365 atoms): 210 to 545 s each on 16 vCPUs (Intel Xeon)."]}